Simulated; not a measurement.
{"formula": "CoAl2Si2", "space_group": "C2/m", "property": "optical response and colour of a metal", "method": {"name": "r²SCAN", "program": "dft", "known_error": "In our tests on 21 metals, its reflectance near 633 nm missed the measured one by 4 percentage points in the median, but by 19 to 28 in copper, TiN and AuAl₂, and in an earlier test by 38 in VN."}, "notes": ["The spectrum is that of independent particles, without local fields or spin–orbit coupling. The free electrons' damping isn't calculated, but taken as 0.1 eV. The transitions between bands are smeared by 0.1 eV, and their lifetimes, which would smooth peaks and dips, are left out.", "A reflectance is a flat surface's at normal incidence, and the colour is that of its mirror reflection in daylight. They and ε are means over polarisations. The film is free-standing and has that mean ε, and the sunlight is AM1.5G. The sphere is far smaller than the wavelength, and a value for a range is a mean over photon energy.", "The lowest plasmon is taken as the first energy at which ε₁ rises through zero with an ε₂ under 2, or under 5 if that zero is sharp. The strongest peak of energy loss can lie far higher. Over 8 eV ε₁ often grazes zero, so the plasmon can be many eV wide, and another zero could have counted. Its energy hasn't been tested against measurement.", "The remaining notes are on the crystal's structure and ground state.", "r²SCAN puts the magnetic metals Cr, Fe and Co too low in energy beside many of their compounds, so one that has been made can seem unstable, most of all where that element is among its competing phases."], "structure": {"cell": {"a": 8.423, "b": 3.675, "c": 9.063, "beta": 96.22}, "sites": [["Co", "4i", 0.1916, 0, 0.3148], ["Al", "4i", 0.0963, 0, 0.6924], ["Al", "4i", 0.4111, 0, 0.8432], ["Si", "4i", 0.2944, 0, 0.0931], ["Si", "4i", 0.3617, 0, 0.5362]], "relaxed_in": "r²SCAN", "starting_structure": "a calculated one from the Alexandria database"}, "values": {"unscreened_plasma_energy_of_free_electrons_eV": 4.17, "least_unscreened_plasma_energy_over_polarisations_eV": 3.29, "polarisation_of_plasmon_and_onset": "in the direction in which the crystal conducts best", "lowest_plasmon_eV": 19.29, "interband_onset_eV": null, "reflectance_percent": {"450 nm": 53, "550 nm": 53, "633 nm": 55, "650 nm": 55}, "permittivity_at_633_nm": {"ε1": 9.2, "ε2": 27}, "interband_ε2": {"0.5 eV": 27, "0.75 eV": 29, "1 eV": 26, "1.25 eV": 24, "1.5 eV": 24, "2 eV": 27, "3 eV": 21, "5 eV": 15}, "colour_CIELAB": {"L*": 78, "a*": 1, "b*": 1, "C*": 2}, "sunlight_absorbed_by_an_opaque_piece_percent": 45, "daylight_through_a_10_nm_film_percent": 18, "width_of_hyperbolic_range_eV": 0.0, "absorption_of_a_small_sphere_in_water_um2_per_um3": {"400 to 700 nm": 9.6, "700 to 1350 nm": 4.0}, "mean_interband_ε2_from_800_to_2500_nm": 26}, "ground_state": {"method": "r²SCAN", "program": "dft", "energy_above_hull_meV_per_atom": 75, "magnetic_order": "none"}, "notes_on_the_results": {"notes": ["The free electrons' plasma energy is 4.17 eV (4.6 along b, 4.4 nearly perpendicular to the ab plane and 3.3 at 9° from a). The plasmon is given for light polarised in the direction in which the crystal conducts best. That polarisation's ε₁ first rises through zero at 0.96 eV, but with an ε₂ of 28 that is too damped to count as a plasmon. The lowest zero that is sharp, or has little loss, is the plasmon at 19.29 eV.", "For light polarised in the direction in which the crystal conducts best, the ε₂ of the transitions between bands is already over 1 at 0.3 eV, the lowest energy that is looked at, so no onset is given. A clear window, in which it stays under 1 just above the plasmon, is looked for only where the plasmon lies under 5 eV.", "The absorption of a small sphere of it in water has no strong, clear peak between 0.5 and 5 eV, but rises to 34 μm² per μm³ by 5 eV. The sphere's plasmon needs ε₁ near −3.5 and a small ε₂.", "From 3.14 eV to 4.09 eV, ε₁ is negative for one polarisation and positive for another, and that is the widest of several such stretches. But to count as hyperbolic it has to be larger in size than ε₂ in both, and no such range is 0.05 eV wide. Within that stretch it comes nearest at 3.74 eV, where ε is −3.0 + 22i at 30° from c and 2.7 + 20i along b."]}, "run_times": {"this_property": ["r²SCAN single point with independent-particle optics (10 atoms, 450 k-points, 54 empty bands): 1.8 min on 16 vCPUs (AMD EPYC)."]}}